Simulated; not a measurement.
{"property": "binding energies and charge levels of a defect pair", "host": "bixbyite Y₂O₃", "formula": "Y2O3", "space_group": "Ia-3", "defect": "an interstitial H next to an interstitial H", "symbol": "H_i–H_i", "method": "The defects' values and the gaps are calculated by DFT, and not measured. The main ones are the hybrid HSE06's, with PBE0's and r²SCAN's beside them where those were obtained. The program is the DFT code, a plane-wave PAW code, at 420 eV, with one mean-value k-point in each supercell. In every functional the cell is held at r²SCAN's lattice, and the host's sites and the distances between them are r²SCAN's. At each charge r²SCAN relaxed many starts in the small cell (sites, bonds made or broken, spins and random moves), and the best of those in the main cell. HSE06 then relaxed the best few at the charges that might be stable, with further starts where a carrier might settle on one atom. PBE0, whose gap is wider, relaxed HSE06's lowest states again. Charged cells have Kumagai and Oba's correction (Phys. Rev. B 89, 195205), by our own code, with the static permittivity. Band edges are the perfect crystal's in the same functional, a hybrid's from a coarse mesh plus r²SCAN's change to a fine one, and they aren't shifted to the measured gap. As a check of the size, r²SCAN's lowest structures were relaxed again in the large cell. There is no spin–orbit coupling, dispersion term or vibrational energy. Each run's spin is collinear and fixed. Open shells with no net spin were tried only on dangling bonds in a covalent crystal, or where some moments had turned over by themselves. Holes on separate anions were mostly tried only with parallel spins, so their net spin is undecided.", "known_error": "Against 60 measured levels of pairs, most of them in Si and none a deep one in an oxide, this method's HSE06 missed by 0.09 eV on average and by at most 0.42, so close levels or spins may be in the wrong order, and 14 of the 60 came out metastable or at or beyond a band's edge. Against 18 measured binding energies HSE06 missed by 0.21 eV on average and by at most 0.74, nearly always binding too strongly. Other functionals' values weren't checked against measurements. Levels in wide-gap oxides and nitrides are probably less sure, since they move with the share of exact exchange. The large cell moved about 95% of r²SCAN's levels and bindings by 0.09 eV or less, though it tends to move a layered host's further. Searching 61 defects again, with three times the random moves, found a lower state in HSE06 for 5 of them, by 0.2 to 0.5 eV, and at 7 of 183 stable charges.", "definitions": "The two parts are nearest neighbours of their kinds of site, and an interstitial lies beside its partner or on an atom beside it. A binding energy is the separate parts' energy less the pair's, so it's positive where they attract. At a fixed charge the parts share it in the cheapest way that their counted states allow, which may leave a hole (h⁺) or an electron (e⁻) to the crystal. At a given Fermi level each has its own stable charge, and electrons come and go at that level. A neutral defect is the lowest of its neutral state and its charged ones with their carriers given to the crystal, at the band's edge or self-trapped. Each charge has the lowest sites, shape and spin that were found for it, so a level may join states on unlike sites. Levels are thermodynamic. Stable charges, structures and unlabelled values are HSE06's. A level at or just beyond an edge is of a localised state, and may lie inside the real gap, above all where HSE06's is too narrow. Another functional's values are for the same charges, from its own valence band, and may lie outside its own gap. They're left out where no such state was obtained in it, or its lowest isn't counted. A state isn't counted if a carrier has over 30% of its weight spread on the far half of the atoms, so shallow, hydrogen-like levels are missing, and such a donor or acceptor shows as charged across the gap. Nor is one in which the host breaks down at an extreme charge, by joining its anions with more holes than the parts bring or by further atoms leaving their sites, though most that have a milder charge's shape do count, as do most pairs with v_O at +2. Such states weren't searched in full. A state's energy is its cell's less the perfect cell's, with its electrons exchanged at the valence band's top and no reservoir for its atoms. Its nearest atoms are in Å from its middle. An atom's moment is the spin in its share of the cell, which can be a neighbour's dangling bond's. A small v is a vacancy.", "band_gap_eV": {"HSE06": 5.66, "PBE0": 6.38, "r2SCAN": 4.68}, "binding_energies": {"at_fixed_charge": [{"reaction": "H_i(+1) + H_i(+1) → H_i–H_i(+2)", "binding_eV": {"HSE06": -0.24, "PBE0": -0.24, "r2SCAN": -0.24, "r2SCAN_in_the_large_cell": -0.24}}, {"reaction": "H_i(-1) + H_i(+1) → H_i–H_i(0)", "binding_eV": {"HSE06": 0.41, "PBE0": 0.41, "r2SCAN": 0.48, "r2SCAN_in_the_large_cell": 0.45}}, {"reaction": "H_i(-1) + H_i(-1) → H_i–H_i(-2)", "binding_eV": {"HSE06": -0.32, "PBE0": -0.32, "r2SCAN": -0.32, "r2SCAN_in_the_large_cell": -0.34}}], "by_fermi_level_in_HSE06": [{"fermi_level": "the host's own trapped hole's", "reaction": "H_i(+1) + H_i(+1) → H_i–H_i(+2)", "binding_eV": {"HSE06": -0.24}}, {"fermi_level": "mid-gap", "reaction": "H_i(+1) + H_i(+1) → H_i–H_i(+2)", "binding_eV": {"HSE06": -0.24}}, {"fermi_level": "the conduction band's bottom", "reaction": "H_i(-1) + H_i(-1) → H_i–H_i(-2)", "binding_eV": {"HSE06": -0.32}}], "between_neutral_defects_in_HSE06": {"binding_eV": {"HSE06": 3.8}, "with_their_carriers_in_the_crystal": []}}, "stable_charges_in_HSE06": [2, 0, -2], "charge_transition_levels": [{"transition": "(+2/0)", "above_valence_band_eV": {"HSE06": 3.16, "PBE0": 3.54, "r2SCAN": 2.31, "r2SCAN_in_the_large_cell": 2.32}, "below_conduction_band_in_HSE06_eV": 2.5}, {"transition": "(0/-2)", "above_valence_band_eV": {"HSE06": 3.85, "PBE0": 4.24, "r2SCAN": 3.06, "r2SCAN_in_the_large_cell": 3.05}, "below_conduction_band_in_HSE06_eV": 1.8}], "levels_of_metastable_charges_between": [{"transition": "(+2/+1)", "above_valence_band_eV": {"HSE06": 4.9, "r2SCAN": 3.86}, "below_conduction_band_in_HSE06_eV": 0.75}, {"transition": "(+1/0)", "above_valence_band_eV": {"HSE06": 1.42, "r2SCAN": 0.75}, "below_conduction_band_in_HSE06_eV": 4.24}, {"transition": "(0/-1)", "above_valence_band_eV": {"HSE06": 5.6, "r2SCAN": 4.44}, "below_conduction_band_in_HSE06_eV": 0.05}, {"transition": "(-1/-2)", "above_valence_band_eV": {"HSE06": 2.11, "r2SCAN": 1.68}, "below_conduction_band_in_HSE06_eV": 3.55}], "parts_alone": {"H_i": {"stable_charges_in_HSE06": [1, -1], "charge_transition_levels": [{"transition": "(+1/-1)", "above_valence_band_eV": {"HSE06": 3.49, "PBE0": 3.87, "r2SCAN": 2.67, "r2SCAN_in_the_large_cell": 2.66}, "below_conduction_band_in_HSE06_eV": 2.17}], "levels_of_metastable_charges_between": [{"transition": "(+1/0)", "above_valence_band_eV": {"HSE06": 5.18, "r2SCAN": 4.14}, "below_conduction_band_in_HSE06_eV": 0.47}, {"transition": "(0/-1)", "above_valence_band_eV": {"HSE06": 1.79, "r2SCAN": 1.19}, "below_conduction_band_in_HSE06_eV": 3.86}]}}, "states": [{"method": "HSE06", "charge": 2, "stable_for_fermi_levels_eV": [0.0, 3.16], "net_spin_μB": 0, "structure": "One H lies between the sites, with 1 O at 0.98 Å. One H lies between the sites, with 1 O at 0.98 Å. Those two atoms are 3.16 Å apart.", "energy_eV": {"HSE06": -37.202}, "of_which_Kumagai_Oba_correction_eV": 0.491, "nearest_atoms": ["H -1.29 0.73 0.56", "H 1.29 -0.73 -0.56", "O -1.90 0.06 0.92", "O 0.61 -0.38 -1.19", "O 2.66 -0.24 0.65", "O -0.09 2.15 1.07", "Y 1.65 1.55 -0.28", "Y -1.01 1.09 2.85", "Y -1.14 -1.81 -0.41", "Y -3.79 0.73 -0.40", "Y 1.30 -1.70 -3.08", "O 0.29 -2.64 1.13", "O 2.86 -2.66 -1.81", "O -2.55 2.31 -1.37", "O -2.39 -0.56 -1.82", "O 0.00 -3.12 -1.73", "Y 1.92 -1.62 2.34", "Y 4.26 -1.62 -0.32", "Y -1.08 3.72 -0.32"], "next_state_found": {"method": "HSE06", "higher_by_eV": {"HSE06": 0.06}, "net_spin_μB": 0, "structure": "One H lies between the sites, with 1 O at 0.98 Å. One H lies between the sites, with 1 O at 0.98 Å. Those two atoms are 3.13 Å apart."}}, {"method": "HSE06", "charge": 1, "stable_for_fermi_levels_eV": null, "net_spin_μB": 1, "structure": "One H lies between the sites, with 1 O at 0.98 Å. One H lies between the sites, with 6 O at 2.33 to 2.59 Å and 4 Y at 2.40 to 2.46 Å. Those two atoms are 4.67 Å apart. Its largest moments, in μB, are 0.60 on H and 0.10 on O.", "energy_eV": {"HSE06": -32.297}, "of_which_Kumagai_Oba_correction_eV": 0.126}, {"method": "HSE06", "charge": 0, "stable_for_fermi_levels_eV": [3.16, 3.85], "net_spin_μB": 0, "structure": "One H lies between the sites, with 1 O at 0.98 Å. One H lies between the sites, with 4 Y at 2.19 to 2.35 Å and 6 O at 2.52 to 2.60 Å. Those two atoms are 4.47 Å apart.", "energy_eV": {"HSE06": -30.881}, "of_which_Kumagai_Oba_correction_eV": 0, "nearest_atoms": ["H 1.76 0.73 1.16", "H -1.76 -0.73 -1.16", "O 1.20 1.43 1.56", "O 3.10 -0.62 1.70", "Y -0.73 0.71 0.12", "Y -3.13 0.39 -2.64", "Y -0.27 -2.10 -2.28", "Y -3.11 -2.09 0.21", "Y 2.16 0.42 3.47", "O -1.81 -1.19 -3.64", "O -2.24 1.77 -1.11", "O 0.74 -0.77 -0.68", "O -4.35 -0.67 -1.09", "O -1.81 -3.32 -1.21", "O -1.70 -0.79 1.44", "Y 2.11 3.21 0.21", "O 3.58 1.76 -0.73", "O 0.69 2.08 -1.20", "Y 2.12 -2.20 0.30", "Y 4.76 0.14 0.30", "Y 2.11 0.47 -2.00"], "next_state_found": {"method": "HSE06", "higher_by_eV": {"HSE06": 0.05}, "net_spin_μB": 0, "structure": "One H lies between the sites, with 1 H at 0.75 Å, 6 O at 2.32 to 2.64 Å and 4 Y at 2.36 to 2.66 Å. One H lies between the sites, with 1 H at 0.75 Å, 3 O at 2.10 to 2.36 Å and 3 Y at 2.31 to 2.37 Å. Those two atoms are 0.75 Å apart."}}, {"method": "HSE06", "charge": -1, "stable_for_fermi_levels_eV": null, "net_spin_μB": 1, "structure": "One H lies between the sites, with 4 Y at 2.31 Å and 6 O at 2.54 to 2.59 Å. One H lies between the sites, with 6 O at 2.40 to 2.54 Å and 4 Y at 2.45 to 2.49 Å. Those two atoms are 4.17 Å apart. Its largest moments, in μB, are 0.62 on H.", "energy_eV": {"HSE06": -25.278}, "of_which_Kumagai_Oba_correction_eV": 0.09}, {"method": "HSE06", "charge": -2, "stable_for_fermi_levels_eV": [3.85, 5.66], "net_spin_μB": 0, "structure": "One H lies between the sites, with 4 Y at 2.28 to 2.33 Å and 6 O at 2.54 to 2.59 Å. One H lies between the sites, with 4 Y at 2.28 to 2.33 Å and 6 O at 2.54 to 2.59 Å. Those two atoms are 4.24 Å apart.", "energy_eV": {"HSE06": -23.172}, "of_which_Kumagai_Oba_correction_eV": 0.397, "nearest_atoms": ["H 1.22 1.22 1.22", "H -1.22 -1.22 -1.22", "Y 2.54 2.54 2.54", "Y -2.54 -2.54 -2.54", "Y 0.08 -0.29 2.58", "Y 0.29 -2.58 -0.08", "Y -2.58 -0.08 0.29", "Y 2.58 0.08 -0.29", "Y -0.08 0.29 -2.58", "Y -0.29 2.58 0.08", "O -1.24 -1.65 1.28", "O 1.28 -1.24 -1.65", "O 1.65 -1.28 1.24", "O 1.24 1.65 -1.28", "O -1.28 1.24 1.65", "O -1.65 1.28 -1.24", "O 1.26 3.81 1.14", "O -1.26 -3.81 -1.15", "O 1.14 1.26 3.81", "O 3.81 1.14 1.26", "O -1.14 -1.26 -3.81", "O -3.81 -1.14 -1.26"], "next_state_found": {"method": "HSE06", "higher_by_eV": {"HSE06": 0.07}, "net_spin_μB": 0, "structure": "One H lies between the sites, with 4 Y at 2.30 to 2.38 Å and 6 O at 2.52 to 2.60 Å. One H lies between the sites, with 4 Y at 2.30 to 2.38 Å and 6 O at 2.52 to 2.60 Å. Those two atoms are 3.79 Å apart."}}, {"method": "HSE06", "charge": -4, "stable_for_fermi_levels_eV": null, "net_spin_μB": 0, "structure": "One H lies between the sites, with 4 Y at 2.23 to 2.42 Å and 6 O at 2.54 to 2.58 Å. One H lies between the sites, with 4 Y at 2.30 to 2.38 Å and 6 O at 2.52 to 2.60 Å. Those two atoms are 3.79 Å apart.", "energy_eV": {"HSE06": -10.922}, "of_which_Kumagai_Oba_correction_eV": 1.471}], "search": {"charges_tried": [-4, -3, -2, -1, 0, 1, 2], "r2SCAN_relaxations_in_the_small_cell": 335, "r2SCAN_relaxations_in_the_main_cell": 46, "HSE06_relaxations": 16}, "host_crystal": {"lattice": "relaxed in r²SCAN", "primitive_cell_Å": ["5.3046 5.3046 5.3046", "5.3046 -5.3046 -5.3046", "-5.3046 5.3046 -5.3046"], "atoms_Å": ["Y 0.0000 0.0000 0.0000", "Y 0.0000 5.3046 0.0000", "Y 0.0000 0.0000 -5.3046", "Y 5.3046 0.0000 0.0000", "Y -2.3069 5.3046 -2.6523", "Y 7.6115 0.0000 -2.6523", "Y 2.3069 0.0000 -2.6523", "Y 2.9977 5.3046 -2.6523", "Y 2.6523 2.9977 0.0000", "Y 2.6523 2.3069 -5.3046", "Y 7.9569 2.3069 0.0000", "Y -2.6523 2.9977 -5.3046", "Y 0.0000 2.6523 -7.6115", "Y 5.3046 2.6523 2.3069", "Y 5.3046 2.6523 -2.9977", "Y 0.0000 2.6523 -2.3069", "O 1.0434 1.4936 -3.9266", "O 4.2612 3.8110 -1.3780", "O -1.0434 3.8110 -3.9266", "O 6.3480 1.4936 -1.3780", "O 1.0434 9.1156 -1.3780", "O 4.2612 -3.8110 -3.9266", "O -1.0434 6.7981 -1.3780", "O 6.3480 -1.4936 -3.9266", "O 1.3780 6.3480 -3.8110", "O 3.9266 -1.0434 -1.4936", "O 1.3780 4.2612 -1.4936", "O 3.9266 1.0434 -3.8110", "O 3.9266 6.3480 3.8110", "O 1.3780 -1.0434 -9.1156", "O 3.9266 4.2612 1.4936", "O 1.3780 1.0434 -6.7981", "O 1.4936 6.6826 1.0434", "O 3.8110 -1.3780 -6.3480", "O 3.8110 6.6826 -1.0434", "O 1.4936 -1.3780 -4.2612", "O 3.8110 3.9266 -4.2612", "O 1.4936 1.3780 -1.0434", "O 1.4936 3.9266 -6.3480", "O 3.8110 1.3780 1.0434"], "static_permittivity_in_r2SCAN_xx_yy_zz": [12.8, 12.8, 12.8], "supercells": {"small": {"atoms": 80, "nearest_image_Å": 10.6}, "main": {"atoms": 160, "nearest_image_Å": 15, "matrix": [[-1, 1, 0], [0, -1, 1], [1, 2, 1]], "k_point": [-0.02, -0.23, -0.25]}, "large": {"atoms": 320, "nearest_image_Å": 18.4}}}, "notes_on_the_results": {"notes_with_values_in_HSE06_unless_they_name_another_method": ["In HSE06 the host traps a hole by itself, 0.13 eV from the band's edge, so a further one that a defect holds no more than 0.05 eV deeper isn't counted."]}, "run_times": ["search of many r²SCAN relaxations, four at a time, in the small cell, 9 runs (81 to 82 atoms): 817 to 2,431 s each on 16 vCPUs (AMD EPYC).", "r²SCAN relaxation, in the main cell, 47 runs: 56 to 584 s each on 8 vCPUs (AMD EPYC, Intel Xeon).", "HSE06 band edges, in the primitive cell (40 atoms): 18 s on 32 vCPUs (AMD EPYC).", "r²SCAN band edges, in the primitive cell, 2 runs (40 atoms): 7 to 10 s each on 32 vCPUs (AMD EPYC).", "HSE06 relaxation, in the main cell, 17 runs: 6 to 21 s each on one H100.", "r²SCAN relaxation, in the large cell, 5 runs: 5 to 14 s each on one H100.", "PBE0 relaxation, in the main cell, 5 runs: 6 to 9 s each on one H100.", "PBE0 band edges, in the primitive cell (40 atoms): 13 s on 32 vCPUs (AMD EPYC)."]}